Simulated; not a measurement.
{"material": "Hf₂Pd on InAlAs₂(110)", "family": "metallic compounds on III–V and II–VI semiconductors", "design": {"semiconductor": "InAlAs2", "face": "(110)", "contact": "Hf2Pd"}, "name": "Hf₂Pd on InAlAs₂(110)", "semiconductor": "InAlAs2", "semiconductor_face": "(110)", "contact": "Hf2Pd", "contact_structure": "relaxed from COD 1522586", "contact_space_group": "I4/mmm", "spin": "none, so any magnetic order is left out", "terminating_element": null, "segregated_element": null, "method": "Periodic cells of alternating semiconductor and contact, each with two interfaces and its own orientation of the contact, which takes the strain. The learned potential PET-MAD chose each cell's endings and arrangement. Our DFT code then relaxed all but the semiconductor's middle in r²SCAN (PAW, 480 eV). A barrier joins r²SCAN's Fermi level to the bulk's HSE06 band edges through the electrostatic potential in that middle, with spin–orbit coupling in the valence edge. It and the interface energy are means of the cell's two interfaces. The interface energy is against the bulk semiconductor and the strained contact, whose strain energy is the learned potential's, at the chemical potentials given, which are in the middle of any range that is left free, and against the pure element for any added atoms. That with no reservoir has each cell at the potentials that favour it least, of those that the two crystals allow with the difference between the two mixed elements held as given. A relaxation has settled once its forces are under 0.12 eV/Å and the next step promises under 0.03 eV, or once they are under 0.35 eV/Å and two steps have gained under 0.03 eV.", "check_against_measurements": {"summary": "This method failed its comparison with measurements on such contacts. Against 47 published barriers of cleanly laid contacts on III–V crystals, nearly all pure metals and two on an antimony-covered face, it was 0.30 eV off (root mean square), and 0.19 eV too low on average. The difference between two contacts on one crystal was 0.22 eV off, which is worse than the 0.17 eV of predicting none, though the difference between two semiconductors under one metal did beat that. These compounds, the ordered alloys and interface energies are unchecked. So these values are this method's, and aren't known to be a real contact's.", "properties": {}}, "notes": ["arsenic's chemical potential is against its layers as r²SCAN relaxed them, which lie much further apart than in grey arsenic", "every interface is clean and at 0 K; the search lets the outer 3 to 4 Å of each crystal mix, which for a reactive metal can take up most or all of the contact, as that may be only 11 Å thick", "the search is short and can miss the lowest arrangement, and the barriers have no image lowering or band bending", "the k-mesh is shifted to leave out the zone's centre, so states at a band's very edge aren't sampled; a negative barrier means that the Fermi level lies in the band, and its size is rough", "VASP supplied the band edges' small steps from the k-mesh to the true extrema, and the spin–orbit shift", "the two mixed elements' chemical potentials differ as the energies of formation of InAs and AlAs do, or as nearly as the contact allows", "InAlAs₂ is an ordered crystal, which stands for the alloy with equal parts"], "caution": "Some of these results are doubtful; see the notes after them.", "electron_barrier_eV": 0.34, "hole_barrier_eV": 1.02, "hse06_band_gap_eV": 1.36, "interface_energy_J_per_m2": 0.27, "interface_energy_with_no_reservoir_J_per_m2": 0.5, "values_are": "means over the cells", "cells_without_a_result": 0, "barrier_standard_error_eV": 0.07, "barrier_standard_error_is": "from the 0.14 eV by which such a contact's cells usually scatter", "chemical_potentials_against_the_elements_eV": {"In": -0.37, "Al": -0.85, "As": -0.37, "Hf": -0.39, "Pd": -0.78}, "cells": [{"contact_face": "(101)", "contact_strains_percent": [4.5, 1.7], "area_angstrom2": 98.1, "formula": "Al24As52Hf46In25Pd25", "electron_barrier_eV": 0.25, "hole_barrier_eV": 1.11, "interface_energy_J_per_m2": 0.26, "rough_electron_barriers_at_the_semiconductors_upper_and_lower_faces_from_the_field_in_its_middle_eV": [0.14, 0.37], "k_mesh": [4, 4, 1], "largest_force_eV_per_angstrom": 0.109, "relaxation_settled": true, "thickest_mixed_layer_angstrom": 1.3, "contact_atoms": 71, "contact_atoms_over_3.6_angstrom_from_the_semiconductors": 40, "structure_from_the_learned_potential": {"lattice_angstrom": [[8.311, 5.901, 0.0], [-8.311, 5.901, 0.0], [-6.139, -0.223, 40.078]], "species": ["Pd", "Pd", "Pd", "Pd", "Pd", "Hf", "Hf", "Hf", "Hf", "Hf", "Hf", "Hf", "Hf", "Hf", "Hf", "Pd", "Pd", "Pd", "Pd", "Pd", "In", "In", "In", "In", "As", "Hf", "As", "As", "As", "As", "As", "As", "As", "Al", "Al", "Al", "Al", "As", "As", "As", "In", "As", "In", "In", "In", "Al", "Al", "Al", "Al", "As", "As", "As", "As", "As", "As", "As", "As", "In", "In", "In", "In", "Al", "As", "Al", "As", "Al", "As", "Al", "As", "As", "As", "As", "As", "In", "In", "In", "In", "Al", "As", "Al", "As", "Al", "As", "Al", "As", "As", "As", "As", "As", "In", "In", "In", "In", "Al", "As", "Al", "As", "Al", "As", "Al", "As", "As", "As", "As", "As", "In", "In", "In", "In", "Al", "Al", "Al", "As", "Al", "As", "As", "As", "As", "In", "Hf", "As", "As", "Hf", "Hf", "Hf", "Hf", "As", "Pd", "Pd", "Pd", "Pd", "Pd", "Hf", "Hf", "Hf", "Hf", "Hf", "Hf", "Hf", "Hf", "Hf", "Hf", "Pd", "Pd", "Pd", "Pd", "Pd", "Hf", "Hf", "Hf", "Hf", "Hf", "Hf", "Hf", "Hf", "Hf", "Hf", "Pd", "Pd", "Pd", "Pd", "Pd", "Hf", "Hf", "Hf", "Hf", "Hf", "Hf", "Hf", "Hf", "Hf", "Hf"], "cartesian_positions_angstrom": [[-5.75, 5.214, -17.974], [-2.505, 5.212, -17.974], [0.786, 5.239, -17.922], [-0.824, 11.107, -17.896], [4.178, 5.141, -17.771], [0.898, 1.623, -17.004], [5.86, 7.451, -16.974], [2.469, 7.455, -16.981], [-0.881, 7.538, -17.029], [-4.146, 7.625, -17.011], [-0.82, 4.04, -15.917], [0.845, 9.95, -15.932], [-4.141, 3.9, -15.912], [2.528, 4.103, -15.765], [-2.516, 9.998, -15.763], [-5.648, 6.195, -15.287], [-2.63, 6.207, -15.29], [0.749, 6.293, -15.189], [7.569, 6.285, -15.172], [4.165, 6.405, -15.107], [1.058, 2.117, -14.003], [-1.036, 8.024, -14.004], [2.358, 8.214, -13.917], [-2.348, 2.314, -13.91], [-4.138, 4.875, -13.514], [-4.148, 7.824, -13.559], [0.015, 4.546, -13.463], [0.024, 10.437, -13.462], [4.159, 4.49, -13.461], [-6.167, 7.298, -11.523], [-2.122, 7.299, -11.523], [6.231, 7.223, -11.483], [2.101, 7.23, -11.485], [-0.003, 5.868, -11.395], [0.025, 11.766, -11.398], [4.163, 5.843, -11.371], [-4.143, 5.805, -11.254], [-0.013, 4.556, -9.329], [0.026, 10.459, -9.328], [4.162, 4.539, -9.31], [-2.047, 2.911, -9.388], [-4.148, 4.478, -9.252], [2.058, 8.814, -9.387], [2.074, 2.974, -9.385], [-2.063, 8.877, -9.385], [4.157, 5.906, -7.249], [-0.004, 5.907, -7.248], [0.008, 11.809, -7.247], [-4.153, 5.929, -7.233], [-6.234, 7.262, -7.306], [-2.072, 7.263, -7.306], [6.24, 7.246, -7.286], [2.075, 7.246, -7.287], [-4.156, 4.554, -5.194], [0.0, 10.455, -5.194], [0.0, 4.554, -5.194], [4.156, 4.554, -5.194], [2.078, 8.852, -5.194], [-2.078, 8.852, -5.194], [-2.078, 2.951, -5.194], [2.078, 2.951, -5.194], [-4.156, 5.901, -3.117], [2.078, 7.249, -3.117], [8.311, 5.901, -3.117], [-2.078, 7.249, -3.117], [0.0, 5.901, -3.117], [6.233, 7.249, -3.117], [4.156, 5.901, -3.117], [-6.233, 7.249, -3.117], [-4.156, 4.554, -1.039], [0.0, 10.455, -1.039], [0.0, 4.554, -1.039], [4.156, 4.554, -1.039], [2.078, 8.852, -1.039], [-2.078, 8.852, -1.039], [-2.078, 2.951, -1.039], [2.078, 2.951, -1.039], [-4.156, 5.901, 1.039], [2.078, 7.249, 1.039], [8.311, 5.901, 1.039], [-2.078, 7.249, 1.039], [0.0, 5.901, 1.039], [6.233, 7.249, 1.039], [4.156, 5.901, 1.039], [-6.233, 7.249, 1.039], [-4.156, 4.554, 3.117], [0.0, 10.455, 3.117], [0.0, 4.554, 3.117], [4.156, 4.554, 3.117], [2.078, 8.852, 3.117], [-2.078, 8.852, 3.117], [-2.078, 2.951, 3.117], [2.078, 2.951, 3.117], [-4.156, 5.901, 5.194], [2.078, 7.249, 5.194], [8.311, 5.901, 5.194], [-2.078, 7.249, 5.194], [0.0, 5.901, 5.194], [6.233, 7.249, 5.194], [4.156, 5.901, 5.194], [-6.233, 7.249, 5.194], [0.048, 10.429, 7.214], [-0.062, 4.503, 7.236], [4.13, 4.544, 7.271], [-4.114, 4.578, 7.31], [-2.07, 8.919, 7.193], [2.135, 8.891, 7.203], [2.047, 2.95, 7.28], [-2.11, 2.834, 7.393], [-0.128, 6.085, 9.088], [-4.112, 6.059, 9.3], [0.267, 11.376, 9.45], [2.079, 7.261, 9.321], [4.098, 5.725, 9.416], [-2.102, 7.551, 9.416], [6.33, 6.964, 9.511], [-6.339, 7.368, 9.526], [-0.219, 4.673, 11.099], [1.282, 9.277, 11.163], [-0.173, 2.092, 11.188], [-3.906, 4.544, 11.222], [3.907, 4.297, 11.458], [1.822, 6.198, 11.81], [-2.098, 6.456, 11.838], [-5.948, 6.161, 11.955], [5.322, 6.494, 12.131], [-0.398, 11.569, 12.456], [-0.105, 7.894, 13.174], [-3.846, 8.069, 13.169], [3.127, 8.133, 13.263], [-2.134, 2.828, 13.205], [1.578, 2.665, 13.238], [-0.229, 4.674, 13.915], [-3.845, 4.724, 13.954], [-1.974, 10.2, 14.073], [3.212, 4.663, 14.084], [1.254, 10.27, 14.191], [-0.338, 1.23, 14.812], [-2.042, 6.955, 14.989], [1.477, 6.947, 15.065], [-5.438, 6.987, 15.058], [4.803, 7.017, 15.098], [1.388, 3.521, 16.005], [-3.63, 9.231, 16.107], [-2.013, 3.594, 15.941], [-0.384, 8.99, 16.082], [3.067, 9.295, 16.074], [-7.051, 5.474, 17.098], [-3.702, 5.479, 17.105], [6.417, 5.437, 17.083], [-0.307, 5.494, 17.08], [3.089, 5.457, 17.168], [1.38, 7.921, 18.055], [4.715, 7.948, 18.016], [-2.005, 7.893, 18.07], [-0.331, 2.093, 17.913], [-5.334, 7.937, 18.03], [1.337, 4.232, 19.06], [4.752, 4.226, 19.113], [-1.974, 4.251, 19.004], [-0.339, 10.058, 19.099], [-5.345, 4.226, 19.08], [-7.008, 6.408, 20.097], [-3.664, 6.355, 20.14], [6.362, 6.425, 20.113], [-0.31, 6.359, 20.14], [3.047, 6.392, 20.154], [1.342, 8.849, 21.045], [-3.642, 3.028, 21.033], [-1.972, 8.808, 21.057], [-0.317, 3.029, 21.008], [3.025, 2.962, 21.022]]}, "structure_relaxed_in_r2scan": {"lattice_angstrom": [[8.311, 5.901, 0.0], [-8.311, 5.901, 0.0], [-6.133, -0.19, 40.111]], "species": ["Pd", "Pd", "Pd", "Pd", "Pd", "Hf", "Hf", "Hf", "Hf", "Hf", "Hf", "Hf", "Hf", "Hf", "Hf", "Pd", "Pd", "Pd", "Pd", "Pd", "In", "In", "In", "In", "As", "Hf", "As", "As", "As", "As", "As", "As", "As", "Al", "Al", "Al", "Al", "As", "As", "As", "In", "As", "In", "In", "In", "Al", "Al", "Al", "Al", "As", "As", "As", "As", "As", "As", "As", "As", "In", "In", "In", "In", "Al", "As", "Al", "As", "Al", "As", "Al", "As", "As", "As", "As", "As", "In", "In", "In", "In", "Al", "As", "Al", "As", "Al", "As", "Al", "As", "As", "As", "As", "As", "In", "In", "In", "In", "Al", "As", "Al", "As", "Al", "As", "Al", "As", "As", "As", "As", "As", "In", "In", "In", "In", "Al", "Al", "Al", "As", "Al", "As", "As", "As", "As", "In", "Hf", "As", "As", "Hf", "Hf", "Hf", "Hf", "As", "Pd", "Pd", "Pd", "Pd", "Pd", "Hf", "Hf", "Hf", "Hf", "Hf", "Hf", "Hf", "Hf", "Hf", "Hf", "Pd", "Pd", "Pd", "Pd", "Pd", "Hf", "Hf", "Hf", "Hf", "Hf", "Hf", "Hf", "Hf", "Hf", "Hf", "Pd", "Pd", "Pd", "Pd", "Pd", "Hf", "Hf", "Hf", "Hf", "Hf", "Hf", "Hf", "Hf", "Hf", "Hf"], "cartesian_positions_angstrom": [[-5.782, 5.166, -17.956], [-2.488, 5.126, -17.946], [0.829, 5.306, -17.972], [-0.834, 11.22, -17.965], [4.153, 5.326, -17.896], [0.903, 1.598, -16.992], [5.875, 7.443, -16.923], [2.438, 7.447, -16.93], [-0.886, 7.508, -17.019], [-4.139, 7.541, -17.006], [-0.742, 3.98, -15.941], [0.762, 9.892, -15.953], [-4.15, 3.907, -15.929], [2.549, 4.04, -15.83], [-2.53, 9.948, -15.833], [-5.733, 6.146, -15.278], [-2.55, 6.144, -15.28], [0.723, 6.273, -15.174], [7.598, 6.28, -15.16], [4.157, 6.384, -15.095], [1.075, 2.149, -13.968], [-1.051, 8.051, -13.985], [2.362, 8.213, -13.92], [-2.352, 2.316, -13.914], [-4.146, 4.879, -13.502], [-4.141, 7.814, -13.714], [-0.072, 4.547, -13.445], [0.097, 10.445, -13.45], [4.168, 4.453, -13.47], [-6.165, 7.294, -11.493], [-2.13, 7.297, -11.498], [6.233, 7.222, -11.478], [2.091, 7.225, -11.479], [-0.029, 5.884, -11.393], [0.043, 11.783, -11.396], [4.161, 5.843, -11.413], [-4.145, 5.834, -11.264], [-0.008, 4.56, -9.321], [0.017, 10.461, -9.321], [4.16, 4.557, -9.314], [-2.054, 2.925, -9.396], [-4.151, 4.489, -9.25], [2.064, 8.827, -9.396], [2.082, 2.981, -9.394], [-2.073, 8.882, -9.396], [4.158, 5.913, -7.261], [-0.005, 5.912, -7.258], [0.011, 11.813, -7.258], [-4.153, 5.927, -7.246], [-6.231, 7.273, -7.298], [-2.074, 7.273, -7.298], [6.242, 7.255, -7.282], [2.075, 7.255, -7.282], [-4.156, 4.554, -5.194], [0.0, 10.455, -5.194], [0.0, 4.554, -5.194], [4.156, 4.554, -5.194], [2.078, 8.852, -5.194], [-2.078, 8.852, -5.194], [-2.078, 2.951, -5.194], [2.078, 2.951, -5.194], [-4.156, 5.901, -3.117], [2.078, 7.249, -3.117], [8.311, 5.901, -3.117], [-2.078, 7.249, -3.117], [0.0, 5.901, -3.117], [6.233, 7.249, -3.117], [4.156, 5.901, -3.117], [-6.233, 7.249, -3.117], [-4.156, 4.554, -1.039], [0.0, 10.455, -1.039], [0.0, 4.554, -1.039], [4.156, 4.554, -1.039], [2.078, 8.852, -1.039], [-2.078, 8.852, -1.039], [-2.078, 2.951, -1.039], [2.078, 2.951, -1.039], [-4.156, 5.901, 1.039], [2.078, 7.249, 1.039], [8.311, 5.901, 1.039], [-2.078, 7.249, 1.039], [0.0, 5.901, 1.039], [6.233, 7.249, 1.039], [4.156, 5.901, 1.039], [-6.233, 7.249, 1.039], [-4.156, 4.554, 3.117], [0.0, 10.455, 3.117], [0.0, 4.554, 3.117], [4.156, 4.554, 3.117], [2.078, 8.852, 3.117], [-2.078, 8.852, 3.117], [-2.078, 2.951, 3.117], [2.078, 2.951, 3.117], [-4.156, 5.901, 5.194], [2.078, 7.249, 5.194], [8.311, 5.901, 5.194], [-2.078, 7.249, 5.194], [0.0, 5.901, 5.194], [6.233, 7.249, 5.194], [4.156, 5.901, 5.194], [-6.233, 7.249, 5.194], [0.029, 10.429, 7.207], [-0.057, 4.499, 7.22], [4.129, 4.574, 7.276], [-4.117, 4.576, 7.301], [-2.092, 8.914, 7.214], [2.122, 8.895, 7.208], [2.07, 2.958, 7.282], [-2.108, 2.839, 7.403], [-0.134, 6.058, 9.104], [-4.139, 6.022, 9.326], [0.303, 11.421, 9.431], [2.043, 7.296, 9.316], [4.084, 5.775, 9.428], [-2.124, 7.528, 9.422], [6.352, 6.972, 9.485], [-6.326, 7.393, 9.489], [-0.188, 4.645, 11.122], [1.131, 9.313, 11.179], [-0.173, 2.048, 11.211], [-3.894, 4.459, 11.225], [3.867, 4.291, 11.453], [1.808, 6.257, 11.796], [-2.064, 6.458, 11.849], [-5.951, 6.104, 11.908], [5.307, 6.487, 12.096], [-0.431, 11.563, 12.485], [-0.121, 7.896, 13.162], [-3.869, 8.044, 13.149], [3.154, 8.163, 13.221], [-2.125, 2.793, 13.251], [1.562, 2.562, 13.27], [-0.216, 4.676, 13.95], [-3.795, 4.709, 13.975], [-1.998, 10.223, 14.118], [3.183, 4.623, 14.078], [1.247, 10.299, 14.186], [-0.348, 1.228, 14.872], [-2.029, 6.966, 15.003], [1.488, 6.963, 15.041], [-5.414, 6.961, 15.05], [4.8, 6.984, 15.09], [1.369, 3.501, 16.017], [-3.63, 9.272, 16.129], [-1.975, 3.58, 15.975], [-0.324, 8.984, 16.118], [3.035, 9.32, 16.049], [-7.039, 5.479, 17.133], [-3.698, 5.464, 17.114], [6.414, 5.458, 17.135], [-0.282, 5.509, 17.087], [3.092, 5.457, 17.17], [1.401, 7.897, 18.074], [4.716, 7.957, 18.043], [-1.995, 7.866, 18.077], [-0.326, 2.108, 17.965], [-5.326, 7.926, 18.047], [1.371, 4.235, 19.085], [4.745, 4.178, 19.156], [-1.97, 4.273, 19.068], [-0.328, 9.981, 19.143], [-5.334, 4.212, 19.106], [-7.029, 6.447, 20.117], [-3.693, 6.378, 20.147], [6.374, 6.471, 20.135], [-0.274, 6.384, 20.144], [3.096, 6.414, 20.162], [1.363, 8.824, 21.094], [-3.628, 3.041, 21.084], [-1.975, 8.76, 21.116], [-0.31, 3.064, 21.069], [3.017, 2.948, 21.074]]}}, {"contact_face": "(001)", "contact_strains_percent": [4.1, -2.0], "area_angstrom2": 98.1, "formula": "Al24As52Hf53In25Pd27", "electron_barrier_eV": 0.44, "hole_barrier_eV": 0.92, "interface_energy_J_per_m2": 0.39, "rough_electron_barriers_at_the_semiconductors_upper_and_lower_faces_from_the_field_in_its_middle_eV": [0.34, 0.54], "k_mesh": [4, 2, 1], "largest_force_eV_per_angstrom": 0.117, "relaxation_settled": true, "thickest_mixed_layer_angstrom": 0.9, "contact_atoms": 80, "contact_atoms_over_3.6_angstrom_from_the_semiconductors": 52, "structure_from_the_learned_potential": {"lattice_angstrom": [[4.156, 5.901, 0.0], [-12.467, 5.901, 0.0], [0.381, -2.636, 41.785]], "species": ["Pd", "Pd", "Pd", "Pd", "Pd", "Pd", "Pd", "Pd", "Pd", "Hf", "Hf", "Hf", "Hf", "Hf", "Hf", "Hf", "As", "As", "As", "Hf", "As", "Hf", "In", "In", "As", "In", "Al", "As", "Al", "Al", "As", "As", "Al", "As", "As", "As", "As", "In", "In", "As", "In", "In", "Al", "Al", "Al", "Al", "As", "As", "As", "As", "As", "As", "As", "As", "In", "In", "In", "In", "Al", "As", "Al", "As", "Al", "As", "Al", "As", "As", "As", "As", "As", "In", "In", "In", "In", "Al", "As", "Al", "As", "Al", "As", "Al", "As", "As", "As", "As", "As", "In", "In", "In", "In", "Al", "As", "Al", "As", "Al", "As", "Al", "As", "As", "As", "As", "As", "In", "In", "In", "In", "Al", "Al", "Al", "Al", "As", "As", "As", "In", "As", "As", "As", "As", "Hf", "Hf", "Hf", "Hf", "Hf", "Hf", "Hf", "Hf", "In", "Pd", "Pd", "Pd", "Pd", "Pd", "Pd", "Pd", "Pd", "Pd", "Hf", "Hf", "Hf", "Hf", "Hf", "Hf", "Hf", "Hf", "Hf", "Hf", "Hf", "Hf", "Hf", "Hf", "Hf", "Hf", "Hf", "Hf", "Pd", "Pd", "Pd", "Pd", "Pd", "Pd", "Pd", "Pd", "Pd", "Hf", "Hf", "Hf", "Hf", "Hf", "Hf", "Hf", "Hf", "Hf", "Hf", "Hf", "Hf", "Hf", "Hf", "Hf", "Hf", "Hf", "Hf"], "cartesian_positions_angstrom": [[0.86, 5.017, -17.576], [-8.632, 6.715, -17.515], [0.518, 1.432, -17.493], [-5.082, 5.938, -17.571], [-8.148, 10.155, -17.483], [-4.683, 9.614, -17.476], [-1.7, 8.824, -17.151], [-2.14, 5.675, -17.411], [-2.467, 1.861, -17.026], [-3.683, 4.142, -15.816], [-0.54, 3.541, -15.719], [-0.4, 6.739, -15.698], [-6.818, 5.083, -15.711], [-3.966, 7.809, -15.667], [-6.312, 10.808, -15.547], [2.698, 5.498, -15.576], [0.493, 1.242, -14.981], [-8.654, 6.812, -14.975], [-4.801, 5.793, -13.951], [-6.617, 7.961, -13.811], [0.595, 4.954, -13.762], [-10.198, 8.635, -13.775], [-1.601, 8.653, -13.773], [-2.547, 2.549, -13.714], [-8.109, 10.203, -13.472], [-4.309, 9.842, -13.358], [-8.235, 11.74, -11.458], [-10.347, 7.241, -11.519], [-4.244, 6.063, -11.484], [0.09, 5.886, -11.436], [-2.012, 7.25, -11.513], [-1.998, 1.332, -11.456], [-8.329, 5.742, -11.291], [-6.357, 7.317, -11.292], [-4.149, 4.573, -9.468], [0.026, 4.54, -9.378], [-8.344, 10.495, -9.333], [-2.067, 2.975, -9.398], [-10.375, 8.828, -9.388], [-8.298, 4.495, -9.205], [-2.044, 8.823, -9.376], [-6.284, 8.908, -9.228], [-4.141, 5.878, -7.309], [0.013, 5.892, -7.28], [-8.332, 11.83, -7.254], [-8.313, 5.913, -7.217], [-2.092, 1.38, -7.302], [-10.392, 7.253, -7.288], [-2.061, 7.233, -7.287], [-6.225, 7.219, -7.244], [-8.311, 4.554, -5.194], [-4.156, 4.554, -5.194], [-8.311, 10.455, -5.194], [0.0, 4.554, -5.194], [-6.233, 8.852, -5.194], [-6.233, 2.951, -5.194], [2.078, 2.951, -5.194], [-2.078, 2.951, -5.194], [-8.311, 5.901, -3.117], [-6.233, 7.249, -3.117], [-4.156, 5.901, -3.117], [-2.078, 7.249, -3.117], [4.156, 5.901, -3.117], [-10.389, 7.249, -3.117], [0.0, 5.901, -3.117], [-2.078, 1.348, -3.117], [-8.311, 4.554, -1.039], [-4.156, 4.554, -1.039], [-8.311, 10.455, -1.039], [0.0, 4.554, -1.039], [-6.233, 8.852, -1.039], [-6.233, 2.951, -1.039], [2.078, 2.951, -1.039], [-2.078, 2.951, -1.039], [-8.311, 5.901, 1.039], [-6.233, 7.249, 1.039], [-4.156, 5.901, 1.039], [-2.078, 7.249, 1.039], [4.156, 5.901, 1.039], [-10.389, 7.249, 1.039], [0.0, 5.901, 1.039], [-2.078, 1.348, 1.039], [-8.311, 4.554, 3.117], [-4.156, 4.554, 3.117], [-8.311, 10.455, 3.117], [0.0, 4.554, 3.117], [-6.233, 8.852, 3.117], [-6.233, 2.951, 3.117], [2.078, 2.951, 3.117], [-2.078, 2.951, 3.117], [-8.311, 5.901, 5.194], [-6.233, 7.249, 5.194], [-4.156, 5.901, 5.194], [-2.078, 7.249, 5.194], [4.156, 5.901, 5.194], [-10.389, 7.249, 5.194], [0.0, 5.901, 5.194], [-2.078, 1.348, 5.194], [-4.156, 4.403, 7.162], [-0.081, 4.521, 7.173], [-8.257, 4.48, 7.235], [-8.294, 10.537, 7.29], [-10.385, 8.949, 7.266], [-2.063, 2.774, 7.356], [-6.247, 8.868, 7.309], [-2.072, 8.701, 7.37], [-8.166, 6.03, 9.109], [-4.267, 5.678, 9.201], [-12.33, 6.237, 9.196], [-0.509, 5.302, 9.468], [-10.124, 7.445, 9.47], [-6.099, 7.296, 9.598], [-2.256, 7.05, 9.677], [-1.382, 2.593, 10.073], [1.718, 5.589, 10.286], [-4.601, 3.695, 10.787], [-8.231, 4.245, 10.873], [-7.487, 10.588, 10.984], [-2.541, 5.119, 11.804], [-9.695, 6.338, 11.911], [-6.166, 5.607, 11.879], [0.385, 7.318, 11.971], [-2.54, 8.345, 12.062], [-5.958, 8.714, 12.016], [0.398, 4.039, 12.095], [-0.759, 0.635, 12.195], [-9.154, 9.217, 12.504], [-4.261, 6.717, 13.517], [-8.368, 4.451, 13.559], [-11.285, 7.866, 13.686], [-1.73, 2.966, 13.568], [-7.559, 7.224, 13.689], [-1.166, 6.019, 13.898], [-7.09, 10.84, 13.772], [-4.541, 3.785, 13.406], [1.727, 5.621, 14.061], [0.543, 7.604, 15.396], [0.064, 4.061, 15.496], [-0.375, 0.859, 15.526], [-2.61, 8.161, 15.323], [-3.113, 4.834, 15.457], [-5.842, 8.773, 15.298], [-6.257, 5.418, 15.296], [-9.135, 9.42, 15.482], [-9.556, 6.181, 15.424], [-5.024, 3.543, 17.452], [-1.293, 6.199, 17.367], [-1.77, 2.861, 17.497], [-8.182, 4.158, 17.375], [-4.482, 6.856, 17.376], [-7.233, 10.675, 17.417], [-7.646, 7.447, 17.356], [1.923, 5.476, 17.405], [-10.924, 8.086, 17.463], [-6.386, 5.506, 19.077], [-2.733, 8.217, 19.226], [-3.179, 4.881, 19.046], [-9.51, 6.121, 19.019], [-5.876, 8.761, 19.217], [-0.302, 0.848, 19.027], [-9.033, 9.339, 19.148], [0.524, 7.52, 19.105], [0.12, 4.141, 19.06], [-4.949, 3.585, 20.793], [-1.288, 6.153, 20.641], [-1.72, 2.87, 20.751], [-8.193, 4.238, 20.884], [-4.546, 6.793, 20.808], [-7.243, 10.734, 20.814], [-7.763, 7.378, 20.833], [1.987, 5.466, 20.642], [-10.999, 8.047, 20.798], [-6.281, 5.464, 22.968], [-2.584, 8.126, 22.688], [-3.051, 4.893, 22.727], [-9.678, 6.152, 22.934], [-5.918, 8.739, 22.78], [-0.471, 0.836, 22.778], [-9.168, 9.391, 22.71], [0.601, 7.376, 22.633], [0.129, 4.286, 22.674]]}, "structure_relaxed_in_r2scan": {"lattice_angstrom": [[4.156, 5.901, 0.0], [-12.467, 5.901, 0.0], [0.661, -2.539, 41.718]], "species": ["Pd", "Pd", "Pd", "Pd", "Pd", "Pd", "Pd", "Pd", "Pd", "Hf", "Hf", "Hf", "Hf", "Hf", "Hf", "Hf", "As", "As", "As", "Hf", "As", "Hf", "In", "In", "As", "In", "Al", "As", "Al", "Al", "As", "As", "Al", "As", "As", "As", "As", "In", "In", "As", "In", "In", "Al", "Al", "Al", "Al", "As", "As", "As", "As", "As", "As", "As", "As", "In", "In", "In", "In", "Al", "As", "Al", "As", "Al", "As", "Al", "As", "As", "As", "As", "As", "In", "In", "In", "In", "Al", "As", "Al", "As", "Al", "As", "Al", "As", "As", "As", "As", "As", "In", "In", "In", "In", "Al", "As", "Al", "As", "Al", "As", "Al", "As", "As", "As", "As", "As", "In", "In", "In", "In", "Al", "Al", "Al", "Al", "As", "As", "As", "In", "As", "As", "As", "As", "Hf", "Hf", "Hf", "Hf", "Hf", "Hf", "Hf", "Hf", "In", "Pd", "Pd", "Pd", "Pd", "Pd", "Pd", "Pd", "Pd", "Pd", "Hf", "Hf", "Hf", "Hf", "Hf", "Hf", "Hf", "Hf", "Hf", "Hf", "Hf", "Hf", "Hf", "Hf", "Hf", "Hf", "Hf", "Hf", "Pd", "Pd", "Pd", "Pd", "Pd", "Pd", "Pd", "Pd", "Pd", "Hf", "Hf", "Hf", "Hf", "Hf", "Hf", "Hf", "Hf", "Hf", "Hf", "Hf", "Hf", "Hf", "Hf", "Hf", "Hf", "Hf", "Hf"], "cartesian_positions_angstrom": [[0.808, 4.935, -17.483], [-8.686, 6.593, -17.32], [0.426, 1.28, -17.322], [-5.316, 5.964, -17.371], [-8.09, 9.858, -17.181], [-5.052, 9.19, -16.996], [-1.775, 8.642, -17.319], [-2.204, 5.512, -17.32], [-2.565, 1.908, -17.189], [-3.788, 3.999, -15.656], [-0.685, 3.588, -15.676], [-0.402, 6.748, -15.604], [-6.88, 4.74, -15.516], [-3.56, 7.433, -15.54], [-6.519, 11.064, -15.348], [2.64, 5.454, -15.535], [0.239, 1.363, -14.789], [-8.607, 6.598, -14.772], [-4.85, 5.723, -13.896], [-6.48, 7.999, -14.457], [0.541, 4.926, -13.71], [-10.141, 8.556, -13.888], [-1.603, 8.548, -13.576], [-2.514, 2.465, -13.607], [-8.136, 10.158, -13.415], [-4.431, 9.702, -13.187], [-8.209, 11.721, -11.413], [-10.352, 7.272, -11.549], [-4.306, 6.087, -11.452], [0.096, 5.851, -11.384], [-2.032, 7.18, -11.381], [-1.99, 1.273, -11.363], [-8.28, 5.828, -11.348], [-6.364, 7.44, -11.592], [-4.168, 4.58, -9.44], [0.029, 4.506, -9.329], [-8.314, 10.469, -9.3], [-2.082, 2.974, -9.37], [-10.355, 8.82, -9.4], [-8.31, 4.536, -9.249], [-2.07, 8.85, -9.333], [-6.26, 8.868, -9.392], [-4.163, 5.89, -7.304], [0.006, 5.899, -7.274], [-8.319, 11.832, -7.255], [-8.297, 5.91, -7.235], [-2.092, 1.373, -7.282], [-10.377, 7.254, -7.284], [-2.076, 7.236, -7.266], [-6.226, 7.263, -7.298], [-8.311, 4.554, -5.194], [-4.156, 4.554, -5.194], [-8.311, 10.455, -5.194], [0.0, 4.554, -5.194], [-6.233, 8.852, -5.194], [-6.233, 2.951, -5.194], [2.078, 2.951, -5.194], [-2.078, 2.951, -5.194], [-8.311, 5.901, -3.117], [-6.233, 7.249, -3.117], [-4.156, 5.901, -3.117], [-2.078, 7.249, -3.117], [4.156, 5.901, -3.117], [-10.389, 7.249, -3.117], [0.0, 5.901, -3.117], [-2.078, 1.348, -3.117], [-8.311, 4.554, -1.039], [-4.156, 4.554, -1.039], [-8.311, 10.455, -1.039], [0.0, 4.554, -1.039], [-6.233, 8.852, -1.039], [-6.233, 2.951, -1.039], [2.078, 2.951, -1.039], [-2.078, 2.951, -1.039], [-8.311, 5.901, 1.039], [-6.233, 7.249, 1.039], [-4.156, 5.901, 1.039], [-2.078, 7.249, 1.039], [4.156, 5.901, 1.039], [-10.389, 7.249, 1.039], [0.0, 5.901, 1.039], [-2.078, 1.348, 1.039], [-8.311, 4.554, 3.117], [-4.156, 4.554, 3.117], [-8.311, 10.455, 3.117], [0.0, 4.554, 3.117], [-6.233, 8.852, 3.117], [-6.233, 2.951, 3.117], [2.078, 2.951, 3.117], [-2.078, 2.951, 3.117], [-8.311, 5.901, 5.194], [-6.233, 7.249, 5.194], [-4.156, 5.901, 5.194], [-2.078, 7.249, 5.194], [4.156, 5.901, 5.194], [-10.389, 7.249, 5.194], [0.0, 5.901, 5.194], [-2.078, 1.348, 5.194], [-4.161, 4.392, 7.151], [-0.065, 4.516, 7.167], [-8.272, 4.497, 7.227], [-8.304, 10.542, 7.289], [-10.374, 8.929, 7.279], [-2.049, 2.762, 7.403], [-6.256, 8.877, 7.304], [-2.093, 8.71, 7.362], [-8.24, 6.047, 9.11], [-4.283, 5.71, 9.177], [-12.399, 6.211, 9.232], [-0.484, 5.385, 9.434], [-10.217, 7.464, 9.51], [-6.159, 7.285, 9.552], [-2.281, 7.06, 9.572], [-1.365, 2.681, 10.122], [1.714, 5.779, 10.304], [-4.447, 3.697, 10.76], [-8.169, 4.268, 10.887], [-7.455, 10.592, 10.986], [-2.45, 5.257, 11.858], [-9.63, 6.305, 11.98], [-6.071, 5.59, 11.858], [0.49, 7.389, 12.124], [-2.396, 8.373, 12.001], [-5.927, 8.697, 11.972], [0.54, 4.003, 12.0], [-0.628, 0.662, 12.236], [-9.045, 9.185, 12.542], [-4.328, 6.958, 13.548], [-8.26, 4.259, 13.62], [-11.155, 7.854, 13.79], [-1.6, 3.027, 13.444], [-7.455, 7.164, 13.699], [-0.844, 5.826, 13.904], [-7.034, 10.794, 13.892], [-4.427, 3.89, 13.427], [2.062, 5.351, 14.1], [0.814, 7.465, 15.43], [0.242, 3.997, 15.554], [-0.201, 0.795, 15.614], [-2.408, 8.056, 15.299], [-2.924, 4.787, 15.447], [-5.701, 8.696, 15.38], [-6.11, 5.408, 15.326], [-8.953, 9.314, 15.584], [-9.406, 6.097, 15.48], [-4.801, 3.469, 17.442], [-1.112, 6.128, 17.385], [-1.584, 2.801, 17.55], [-7.974, 4.079, 17.382], [-4.296, 6.758, 17.372], [-7.054, 10.613, 17.491], [-7.489, 7.338, 17.436], [2.105, 5.398, 17.486], [-10.761, 8.003, 17.539], [-6.162, 5.364, 19.114], [-2.512, 8.101, 19.159], [-3.002, 4.847, 19.132], [-9.334, 6.011, 19.119], [-5.674, 8.705, 19.156], [-0.135, 0.761, 19.142], [-8.873, 9.311, 19.169], [0.674, 7.425, 19.139], [0.275, 4.148, 19.145], [-4.824, 3.482, 20.844], [-1.123, 6.124, 20.764], [-1.566, 2.812, 20.775], [-8.026, 4.127, 20.947], [-4.364, 6.754, 20.817], [-7.041, 10.648, 20.898], [-7.554, 7.326, 20.88], [2.165, 5.419, 20.751], [-10.77, 7.992, 20.835], [-6.137, 5.404, 22.945], [-2.519, 8.02, 22.861], [-2.927, 4.791, 22.731], [-9.44, 6.096, 23.009], [-5.712, 8.659, 22.895], [-0.22, 0.814, 22.761], [-8.918, 9.309, 22.776], [0.76, 7.402, 22.751], [0.299, 4.182, 22.678]]}}, {"contact_face": "(101)", "contact_strains_percent": [6.5, -6.5], "area_angstrom2": 73.6, "formula": "Al18As39Hf32In17Pd17", "electron_barrier_eV": 0.33, "hole_barrier_eV": 1.03, "interface_energy_J_per_m2": 0.21, "rough_electron_barriers_at_the_semiconductors_upper_and_lower_faces_from_the_field_in_its_middle_eV": [0.48, 0.18], "k_mesh": [4, 4, 1], "largest_force_eV_per_angstrom": 0.059, "relaxation_settled": true, "thickest_mixed_layer_angstrom": 2.8, "contact_atoms": 49, "contact_atoms_over_3.6_angstrom_from_the_semiconductors": 22, "structure_from_the_learned_potential": {"lattice_angstrom": [[4.156, 5.901, 0.0], [-8.311, 5.901, 0.0], [3.791, -0.56, 37.18]], "species": ["Hf", "Hf", "Hf", "Hf", "Pd", "Pd", "Pd", "Pd", "Hf", "Hf", "Hf", "Hf", "As", "Hf", "Hf", "Hf", "Pd", "As", "As", "In", "In", "Hf", "Hf", "As", "As", "Al", "Al", "As", "Al", "As", "As", "As", "In", "In", "In", "Al", "Al", "Al", "As", "As", "As", "As", "As", "As", "In", "In", "In", "Al", "As", "Al", "As", "Al", "As", "As", "As", "As", "In", "In", "In", "Al", "As", "Al", "As", "Al", "As", "As", "As", "As", "In", "In", "In", "Al", "As", "Al", "As", "Al", "As", "As", "As", "As", "In", "In", "In", "Al", "Al", "Al", "As", "As", "As", "As", "As", "Pd", "Pd", "Pd", "Pd", "As", "Hf", "Hf", "Hf", "Hf", "Hf", "Hf", "Hf", "Pd", "Pd", "Pd", "Pd", "Hf", "Hf", "Hf", "Hf", "Hf", "Hf", "Hf", "Hf", "Pd", "Pd", "Pd", "Pd", "Hf", "Hf", "Hf", "Hf"], "cartesian_positions_angstrom": [[-4.073, 8.359, -17.72], [-1.974, 2.283, -17.873], [-1.062, 8.256, -17.781], [1.254, 2.32, -17.759], [-5.067, 5.921, -16.858], [-2.179, 5.778, -16.902], [3.798, 6.421, -16.506], [0.669, 6.387, -16.499], [-2.518, 10.119, -15.566], [-3.593, 3.665, -15.699], [-0.429, 3.709, -15.664], [2.499, 4.195, -15.457], [-4.104, 8.037, -15.107], [-1.49, 7.24, -14.717], [-6.712, 7.365, -14.579], [2.363, 7.403, -14.314], [-4.184, 5.854, -14.102], [0.528, 5.559, -13.928], [-4.108, 11.301, -13.64], [-2.095, 4.323, -13.087], [-0.976, 9.519, -13.002], [-4.258, 8.778, -12.654], [0.614, 3.33, -12.355], [-2.091, 7.334, -11.6], [-6.202, 7.187, -11.597], [2.872, 5.179, -11.463], [-4.188, 5.789, -11.488], [2.173, 7.543, -11.537], [0.09, 6.033, -11.432], [0.034, 4.573, -9.37], [-4.185, 10.461, -9.382], [-4.147, 4.641, -9.294], [-2.049, 8.928, -9.394], [-6.21, 8.775, -9.335], [-2.093, 3.033, -9.295], [-4.177, 11.764, -7.271], [0.015, 5.91, -7.255], [-4.138, 5.938, -7.219], [-2.059, 7.278, -7.328], [2.088, 7.252, -7.292], [-6.261, 7.21, -7.27], [-4.156, 4.554, -5.194], [-4.156, 10.455, -5.194], [0.0, 4.554, -5.194], [-2.078, 8.852, -5.194], [2.078, 2.951, -5.194], [-2.078, 2.951, -5.194], [-4.156, 5.901, -3.117], [-2.078, 7.249, -3.117], [4.156, 5.901, -3.117], [-6.233, 7.249, -3.117], [0.0, 5.901, -3.117], [2.078, 7.249, -3.117], [-4.156, 4.554, -1.039], [-4.156, 10.455, -1.039], [0.0, 4.554, -1.039], [-2.078, 8.852, -1.039], [2.078, 2.951, -1.039], [-2.078, 2.951, -1.039], [-4.156, 5.901, 1.039], [-2.078, 7.249, 1.039], [4.156, 5.901, 1.039], [-6.233, 7.249, 1.039], [0.0, 5.901, 1.039], [2.078, 7.249, 1.039], [-4.156, 4.554, 3.117], [-4.156, 10.455, 3.117], [0.0, 4.554, 3.117], [-2.078, 8.852, 3.117], [-6.233, 8.852, 3.117], [-2.078, 2.951, 3.117], [-4.156, 5.901, 5.194], [-2.078, 7.249, 5.194], [4.156, 5.901, 5.194], [-6.233, 7.249, 5.194], [0.0, 5.901, 5.194], [2.078, 7.249, 5.194], [-4.156, 10.429, 7.217], [-4.172, 4.504, 7.199], [0.019, 4.532, 7.294], [-6.227, 8.844, 7.267], [-2.076, 2.94, 7.314], [-2.089, 8.815, 7.316], [-4.245, 11.868, 9.194], [-4.165, 5.877, 9.212], [0.079, 5.913, 9.332], [-6.276, 7.261, 9.426], [-2.059, 7.133, 9.393], [2.083, 7.39, 9.571], [-4.342, 10.212, 10.962], [-3.907, 4.271, 11.049], [-2.049, 8.972, 11.076], [0.072, 2.069, 11.205], [-4.572, 7.774, 11.291], [0.353, 7.599, 11.653], [0.038, 4.897, 11.694], [-6.348, 5.89, 11.99], [-2.482, 6.282, 12.28], [2.542, 6.074, 12.338], [-1.707, 3.283, 12.97], [1.782, 3.217, 13.029], [-3.623, 9.502, 13.439], [-4.771, 3.648, 13.452], [-4.714, 6.942, 13.992], [0.386, 1.106, 13.958], [1.016, 7.493, 14.451], [-1.865, 7.432, 14.636], [0.007, 5.02, 14.899], [2.983, 5.148, 15.338], [-3.008, 5.075, 15.292], [-6.281, 5.256, 15.466], [-0.432, 8.752, 16.543], [-1.427, 2.644, 16.193], [-3.514, 8.63, 16.417], [1.749, 2.584, 16.133], [-8.131, 6.558, 17.384], [-4.604, 6.277, 17.382], [1.318, 6.438, 17.283], [-1.506, 6.286, 17.32], [0.16, 4.134, 18.219], [-5.062, 10.127, 18.448], [-2.965, 4.331, 18.514], [-2.02, 10.279, 18.639]]}, "structure_relaxed_in_r2scan": {"lattice_angstrom": [[4.156, 5.901, 0.0], [-8.311, 5.901, 0.0], [3.682, -0.505, 37.288]], "species": ["Hf", "Hf", "Hf", "Hf", "Pd", "Pd", "Pd", "Pd", "Hf", "Hf", "Hf", "Hf", "As", "Hf", "Hf", "Hf", "Pd", "As", "As", "In", "In", "Hf", "Hf", "As", "As", "Al", "Al", "As", "Al", "As", "As", "As", "In", "In", "In", "Al", "Al", "Al", "As", "As", "As", "As", "As", "As", "In", "In", "In", "Al", "As", "Al", "As", "Al", "As", "As", "As", "As", "In", "In", "In", "Al", "As", "Al", "As", "Al", "As", "As", "As", "As", "In", "In", "In", "Al", "As", "Al", "As", "Al", "As", "As", "As", "As", "In", "In", "In", "Al", "Al", "Al", "As", "As", "As", "As", "As", "Pd", "Pd", "Pd", "Pd", "As", "Hf", "Hf", "Hf", "Hf", "Hf", "Hf", "Hf", "Pd", "Pd", "Pd", "Pd", "Hf", "Hf", "Hf", "Hf", "Hf", "Hf", "Hf", "Hf", "Pd", "Pd", "Pd", "Pd", "Hf", "Hf", "Hf", "Hf"], "cartesian_positions_angstrom": [[-4.007, 8.275, -17.854], [-1.949, 2.257, -17.882], [-1.005, 8.244, -17.848], [1.26, 2.241, -17.791], [-5.007, 5.869, -16.79], [-2.102, 5.728, -16.993], [3.766, 6.432, -16.437], [0.716, 6.367, -16.541], [-2.595, 10.055, -15.699], [-3.59, 3.694, -15.714], [-0.429, 3.704, -15.688], [2.502, 4.111, -15.537], [-4.133, 7.914, -15.213], [-1.483, 7.176, -14.871], [-6.72, 7.295, -14.594], [2.308, 7.418, -14.325], [-4.166, 5.835, -13.955], [0.548, 5.542, -13.975], [-4.121, 11.244, -13.703], [-2.061, 4.313, -13.068], [-0.997, 9.433, -13.132], [-4.36, 8.76, -12.711], [0.645, 3.32, -12.458], [-2.105, 7.551, -11.509], [-6.248, 7.148, -11.54], [2.822, 5.187, -11.531], [-4.138, 5.873, -11.483], [1.937, 7.445, -11.526], [-0.126, 5.938, -11.436], [0.027, 4.559, -9.34], [-4.205, 10.527, -9.384], [-4.082, 4.658, -9.325], [-2.056, 9.03, -9.31], [-6.186, 8.794, -9.335], [-2.052, 2.977, -9.345], [-4.194, 11.79, -7.269], [0.019, 5.912, -7.252], [-4.127, 5.945, -7.238], [-2.049, 7.295, -7.312], [2.073, 7.267, -7.279], [-6.254, 7.211, -7.26], [-4.156, 4.554, -5.194], [-4.156, 10.455, -5.194], [0.0, 4.554, -5.194], [-2.078, 8.852, -5.194], [2.078, 2.951, -5.194], [-2.078, 2.951, -5.194], [-4.156, 5.901, -3.117], [-2.078, 7.249, -3.117], [4.156, 5.901, -3.117], [-6.233, 7.249, -3.117], [0.0, 5.901, -3.117], [2.078, 7.249, -3.117], [-4.156, 4.554, -1.039], [-4.156, 10.455, -1.039], [0.0, 4.554, -1.039], [-2.078, 8.852, -1.039], [2.078, 2.951, -1.039], [-2.078, 2.951, -1.039], [-4.156, 5.901, 1.039], [-2.078, 7.249, 1.039], [4.156, 5.901, 1.039], [-6.233, 7.249, 1.039], [0.0, 5.901, 1.039], [2.078, 7.249, 1.039], [-4.156, 4.554, 3.117], [-4.156, 10.455, 3.117], [0.0, 4.554, 3.117], [-2.078, 8.852, 3.117], [-6.233, 8.852, 3.117], [-2.078, 2.951, 3.117], [-4.156, 5.901, 5.194], [-2.078, 7.249, 5.194], [4.156, 5.901, 5.194], [-6.233, 7.249, 5.194], [0.0, 5.901, 5.194], [2.078, 7.249, 5.194], [-4.142, 10.411, 7.191], [-4.165, 4.502, 7.191], [0.022, 4.549, 7.289], [-6.233, 8.851, 7.263], [-2.062, 2.945, 7.322], [-2.078, 8.805, 7.322], [-4.214, 11.851, 9.17], [-4.18, 5.886, 9.206], [0.098, 5.918, 9.366], [-6.278, 7.266, 9.38], [-2.053, 7.125, 9.371], [2.129, 7.371, 9.519], [-4.336, 10.253, 10.975], [-3.936, 4.266, 11.039], [-2.069, 8.988, 11.027], [0.108, 2.105, 11.254], [-4.683, 7.843, 11.327], [0.407, 7.615, 11.626], [0.036, 4.972, 11.739], [-6.336, 5.871, 12.033], [-2.582, 6.284, 12.294], [2.604, 6.124, 12.381], [-1.639, 3.322, 13.105], [1.726, 3.272, 13.173], [-3.626, 9.473, 13.455], [-4.723, 3.604, 13.452], [-4.735, 6.949, 14.005], [0.492, 1.054, 14.038], [1.055, 7.478, 14.459], [-1.908, 7.485, 14.606], [-0.005, 5.069, 15.073], [3.024, 5.162, 15.392], [-3.041, 5.106, 15.332], [-6.256, 5.218, 15.487], [-0.429, 8.736, 16.53], [-1.477, 2.68, 16.298], [-3.546, 8.648, 16.444], [1.693, 2.636, 16.222], [-8.12, 6.531, 17.467], [-4.712, 6.349, 17.43], [1.32, 6.384, 17.335], [-1.557, 6.303, 17.355], [0.088, 4.153, 18.338], [-5.082, 10.096, 18.514], [-3.017, 4.354, 18.537], [-2.033, 10.22, 18.687]]}}, {"contact_face": "(101)", "contact_strains_percent": [6.1, -6.2], "area_angstrom2": 73.6, "formula": "Al19As42Hf35In20Pd20", "electron_barrier_eV": 0.34, "hole_barrier_eV": 1.02, "interface_energy_J_per_m2": 0.23, "rough_electron_barriers_at_the_semiconductors_upper_and_lower_faces_from_the_field_in_its_middle_eV": [0.42, 0.27], "k_mesh": [4, 4, 1], "largest_force_eV_per_angstrom": 0.103, "relaxation_settled": true, "thickest_mixed_layer_angstrom": 2.2, "contact_atoms": 55, "contact_atoms_over_3.6_angstrom_from_the_semiconductors": 26, "structure_from_the_learned_potential": {"lattice_angstrom": [[-4.156, 5.901, 0.0], [-8.311, -5.901, 0.0], [0.369, 2.527, 41.811]], "species": ["Hf", "Hf", "Hf", "Hf", "Hf", "Hf", "Hf", "Hf", "Pd", "Pd", "Pd", "Pd", "As", "In", "Hf", "Hf", "Hf", "In", "As", "As", "As", "Al", "As", "Al", "Al", "As", "As", "As", "As", "In", "In", "In", "Al", "Al", "Al", "As", "As", "As", "As", "As", "As", "In", "In", "In", "Al", "As", "Al", "As", "Al", "As", "As", "As", "As", "In", "In", "In", "Al", "As", "Al", "As", "Al", "As", "As", "As", "As", "In", "In", "In", "Al", "As", "Al", "As", "Al", "As", "As", "As", "As", "In", "In", "In", "Al", "Al", "Al", "As", "As", "As", "As", "As", "In", "In", "As", "In", "Hf", "Pd", "Al", "As", "As", "Pd", "Pd", "Pd", "Hf", "Hf", "Hf", "As", "Hf", "Hf", "Hf", "Hf", "Pd", "Pd", "Pd", "Pd", "Hf", "Hf", "Hf", "Hf", "Hf", "Hf", "Hf", "Hf", "Pd", "Pd", "Pd", "Pd", "Hf", "Hf", "Hf", "Hf", "Hf", "Hf", "Hf", "Hf", "Pd", "Pd", "Pd", "Pd"], "cartesian_positions_angstrom": [[-9.231, 1.142, -17.469], [-9.991, -1.831, -17.426], [-2.457, 1.082, -17.379], [-3.526, -1.93, -17.226], [-7.092, -0.868, -16.674], [-5.483, 1.691, -16.46], [-4.895, 4.756, -16.321], [-8.033, -3.831, -16.386], [-10.914, -0.165, -15.392], [-3.101, 2.762, -15.259], [-5.497, -2.522, -15.303], [-3.708, -0.185, -15.122], [-7.872, 1.408, -15.219], [-8.899, -1.761, -14.248], [-1.547, 0.83, -14.057], [-6.31, 3.243, -13.974], [-6.24, -0.095, -13.762], [-6.992, -3.912, -13.595], [-4.112, 4.598, -13.454], [-4.274, -1.599, -12.994], [-6.194, 1.536, -11.677], [-8.296, -0.181, -11.618], [-2.015, 1.485, -11.52], [-4.164, 5.875, -11.275], [-4.1, 0.164, -11.275], [-10.324, 1.202, -11.301], [-8.258, -1.318, -9.402], [-4.181, 4.474, -9.292], [-4.178, -1.301, -9.3], [-2.022, 3.002, -9.361], [-6.299, 2.955, -9.364], [-6.218, -2.941, -9.343], [-8.314, -0.008, -7.276], [-4.16, 5.897, -7.252], [-4.143, 0.023, -7.23], [-6.245, 1.339, -7.3], [-2.062, 1.364, -7.303], [-10.387, 1.337, -7.283], [-8.311, -1.348, -5.194], [-4.156, -1.348, -5.194], [-4.156, 4.554, -5.194], [-10.389, -2.951, -5.194], [-6.233, -2.951, -5.194], [-6.233, 2.951, -5.194], [-8.311, 0.0, -3.117], [-2.078, 1.348, -3.117], [-4.156, 0.0, -3.117], [-10.389, 1.348, -3.117], [0.0, 0.0, -3.117], [-6.233, 1.348, -3.117], [-8.311, -1.348, -1.039], [-4.156, -1.348, -1.039], [-4.156, 4.554, -1.039], [-10.389, -2.951, -1.039], [-6.233, -2.951, -1.039], [-6.233, 2.951, -1.039], [-8.311, 0.0, 1.039], [-2.078, 1.348, 1.039], [-4.156, 0.0, 1.039], [-10.389, 1.348, 1.039], [0.0, 0.0, 1.039], [-6.233, 1.348, 1.039], [-8.311, -1.348, 3.117], [-4.156, -1.348, 3.117], [-4.156, 4.554, 3.117], [-10.389, -2.951, 3.117], [-6.233, -2.951, 3.117], [-6.233, 2.951, 3.117], [-8.311, 0.0, 5.194], [-2.078, 1.348, 5.194], [-4.156, 0.0, 5.194], [-10.389, 1.348, 5.194], [0.0, 0.0, 5.194], [-6.233, 1.348, 5.194], [-4.156, 4.53, 7.232], [-4.162, -1.358, 7.258], [-8.318, -1.361, 7.292], [-2.076, 2.953, 7.237], [-6.238, -2.966, 7.28], [-6.248, 2.937, 7.326], [-4.152, 5.887, 9.264], [-4.155, 0.05, 9.264], [-8.316, -0.052, 9.384], [-2.045, 1.359, 9.316], [-10.379, 1.338, 9.397], [-6.275, 1.303, 9.451], [-4.267, 4.496, 11.237], [-3.95, -1.3, 11.317], [-10.328, -2.756, 11.22], [-6.192, -2.83, 11.365], [-8.242, -1.168, 11.687], [-6.523, 1.754, 12.047], [-6.005, 4.595, 13.099], [-4.077, 2.608, 13.186], [-4.522, 0.037, 13.362], [-1.972, 1.233, 13.366], [-10.481, 1.608, 13.679], [-4.202, -2.648, 13.721], [-8.25, 0.351, 13.9], [-9.296, -2.411, 13.966], [-6.794, -1.677, 14.814], [-6.036, 1.722, 15.084], [-8.322, -4.855, 15.257], [-4.402, 4.26, 15.252], [-2.924, 2.083, 15.868], [-4.122, -0.909, 16.026], [-10.128, -0.811, 15.995], [-9.291, 2.053, 16.134], [-7.391, 0.128, 16.816], [-8.357, -2.68, 16.826], [-1.782, -0.061, 17.196], [-6.808, 2.984, 17.39], [-11.32, 1.067, 18.221], [-6.092, -1.85, 18.195], [-3.983, 4.059, 18.069], [-4.926, 1.107, 18.094], [-2.085, 1.892, 19.002], [-9.344, -1.054, 19.041], [-3.278, -1.124, 19.283], [-8.431, 1.822, 19.21], [-6.54, 0.058, 20.217], [-5.641, 2.892, 20.193], [-8.04, -3.122, 20.326], [-4.887, 5.726, 20.252], [-10.448, 0.856, 21.284], [-5.36, -2.088, 21.31], [-2.996, 3.854, 21.159], [-4.061, 0.908, 21.239], [-1.326, 1.624, 22.297], [-8.46, -1.195, 22.256], [-6.58, 4.526, 22.366], [-7.621, 1.728, 22.258], [-5.652, -0.044, 23.247], [-4.591, 2.672, 23.181], [-7.275, -3.342, 23.452], [-12.218, -0.363, 23.244]]}, "structure_relaxed_in_r2scan": {"lattice_angstrom": [[-4.156, 5.901, 0.0], [-8.311, -5.901, 0.0], [0.319, 2.495, 41.816]], "species": ["Hf", "Hf", "Hf", "Hf", "Hf", "Hf", "Hf", "Hf", "Pd", "Pd", "Pd", "Pd", "As", "In", "Hf", "Hf", "Hf", "In", "As", "As", "As", "Al", "As", "Al", "Al", "As", "As", "As", "As", "In", "In", "In", "Al", "Al", "Al", "As", "As", "As", "As", "As", "As", "In", "In", "In", "Al", "As", "Al", "As", "Al", "As", "As", "As", "As", "In", "In", "In", "Al", "As", "Al", "As", "Al", "As", "As", "As", "As", "In", "In", "In", "Al", "As", "Al", "As", "Al", "As", "As", "As", "As", "In", "In", "In", "Al", "Al", "Al", "As", "As", "As", "As", "As", "In", "In", "As", "In", "Hf", "Pd", "Al", "As", "As", "Pd", "Pd", "Pd", "Hf", "Hf", "Hf", "As", "Hf", "Hf", "Hf", "Hf", "Pd", "Pd", "Pd", "Pd", "Hf", "Hf", "Hf", "Hf", "Hf", "Hf", "Hf", "Hf", "Pd", "Pd", "Pd", "Pd", "Hf", "Hf", "Hf", "Hf", "Hf", "Hf", "Hf", "Hf", "Pd", "Pd", "Pd", "Pd"], "cartesian_positions_angstrom": [[-9.208, 1.177, -17.47], [-9.982, -1.804, -17.398], [-2.46, 1.099, -17.376], [-3.523, -1.877, -17.251], [-7.078, -0.888, -16.65], [-5.502, 1.71, -16.481], [-4.89, 4.794, -16.352], [-8.038, -3.808, -16.378], [-10.913, -0.157, -15.377], [-3.082, 2.811, -15.243], [-5.405, -2.552, -15.295], [-3.704, -0.204, -15.095], [-7.877, 1.351, -15.174], [-8.907, -1.704, -14.241], [-1.573, 0.838, -14.06], [-6.347, 3.237, -13.995], [-6.234, -0.073, -13.759], [-6.978, -3.896, -13.622], [-4.124, 4.55, -13.446], [-4.363, -1.676, -12.972], [-6.192, 1.543, -11.644], [-8.288, -0.147, -11.61], [-2.021, 1.459, -11.504], [-4.171, 5.849, -11.286], [-4.108, 0.138, -11.325], [-10.35, 1.197, -11.304], [-8.264, -1.313, -9.394], [-4.185, 4.466, -9.282], [-4.18, -1.293, -9.303], [-2.018, 2.988, -9.366], [-6.31, 2.948, -9.37], [-6.222, -2.936, -9.362], [-8.31, -0.01, -7.283], [-4.157, 5.899, -7.264], [-4.145, 0.022, -7.24], [-6.244, 1.346, -7.289], [-2.063, 1.366, -7.291], [-10.386, 1.348, -7.283], [-8.311, -1.348, -5.194], [-4.156, -1.348, -5.194], [-4.156, 4.554, -5.194], [-10.389, -2.951, -5.194], [-6.233, -2.951, -5.194], [-6.233, 2.951, -5.194], [-8.311, 0.0, -3.117], [-2.078, 1.348, -3.117], [-4.156, 0.0, -3.117], [-10.389, 1.348, -3.117], [0.0, 0.0, -3.117], [-6.233, 1.348, -3.117], [-8.311, -1.348, -1.039], [-4.156, -1.348, -1.039], [-4.156, 4.554, -1.039], [-10.389, -2.951, -1.039], [-6.233, -2.951, -1.039], [-6.233, 2.951, -1.039], [-8.311, 0.0, 1.039], [-2.078, 1.348, 1.039], [-4.156, 0.0, 1.039], [-10.389, 1.348, 1.039], [0.0, 0.0, 1.039], [-6.233, 1.348, 1.039], [-8.311, -1.348, 3.117], [-4.156, -1.348, 3.117], [-4.156, 4.554, 3.117], [-10.389, -2.951, 3.117], [-6.233, -2.951, 3.117], [-6.233, 2.951, 3.117], [-8.311, 0.0, 5.194], [-2.078, 1.348, 5.194], [-4.156, 0.0, 5.194], [-10.389, 1.348, 5.194], [0.0, 0.0, 5.194], [-6.233, 1.348, 5.194], [-4.163, 4.528, 7.22], [-4.161, -1.354, 7.245], [-8.315, -1.365, 7.27], [-2.076, 2.951, 7.249], [-6.23, -2.968, 7.29], [-6.251, 2.935, 7.342], [-4.148, 5.879, 9.267], [-4.164, 0.038, 9.278], [-8.314, -0.058, 9.371], [-2.05, 1.344, 9.313], [-10.378, 1.333, 9.383], [-6.278, 1.305, 9.441], [-4.297, 4.452, 11.198], [-3.962, -1.315, 11.31], [-10.337, -2.776, 11.23], [-6.187, -2.836, 11.369], [-8.248, -1.181, 11.642], [-6.496, 1.736, 12.064], [-5.971, 4.58, 13.128], [-4.024, 2.628, 13.191], [-4.485, 0.052, 13.333], [-1.988, 1.198, 13.411], [-10.444, 1.604, 13.663], [-4.144, -2.632, 13.761], [-8.221, 0.34, 13.82], [-9.298, -2.382, 13.938], [-6.778, -1.623, 14.841], [-6.0, 1.754, 15.114], [-8.295, -4.806, 15.23], [-4.413, 4.296, 15.32], [-2.888, 2.12, 15.899], [-4.066, -0.884, 16.034], [-10.142, -0.822, 16.017], [-9.299, 2.048, 16.122], [-7.368, 0.147, 16.814], [-8.308, -2.647, 16.818], [-1.741, -0.068, 17.181], [-6.885, 2.961, 17.395], [-11.334, 1.084, 18.228], [-6.08, -1.838, 18.18], [-3.977, 4.037, 18.135], [-4.93, 1.114, 18.094], [-2.107, 1.871, 19.038], [-9.383, -1.061, 19.06], [-3.282, -1.098, 19.263], [-8.477, 1.827, 19.202], [-6.589, 0.051, 20.168], [-5.676, 2.883, 20.215], [-8.023, -3.109, 20.314], [-4.881, 5.697, 20.263], [-10.455, 0.869, 21.301], [-5.334, -2.065, 21.307], [-3.001, 3.838, 21.192], [-4.075, 0.903, 21.244], [-1.336, 1.619, 22.292], [-8.52, -1.223, 22.28], [-6.6, 4.531, 22.378], [-7.641, 1.702, 22.258], [-5.67, -0.019, 23.265], [-4.596, 2.67, 23.198], [-7.286, -3.362, 23.463], [-12.192, -0.343, 23.285]]}}], "notes_on_the_results": {"notes": ["in cells 3 and 4 the two interfaces together are rich in the semiconductor's anions, as the search could choose among a face's endings and add atoms; a real contact with fewer to draw on could have another barrier", "in 2 of its 4 cells the two crystals have mixed, so the interface isn't abrupt: the barrier there is that of the mixed layer found, and not of the contact's own crystal and face, and the interface energy includes the heat of that reaction, as far as this thin cell and short search let it go", "the search could add or remove atoms at the chemical potentials given, as if from a reservoir, and the interface energy includes what that gained; had the two crystals been their only source, with pure elements left over or the alloy's proportions shifted, the same cells would give 0.50 J/m², or less if those elements reacted in turn"]}, "run_times": ["structure search with the learned potential PET-MAD, 5 runs (123 to 181 atoms): 629 to 905 s each on 16 vCPUs (AMD EPYC).", "r²SCAN relaxation in our DFT code, 3 runs (123 to 172 atoms): 219 to 784 s each on 16 vCPUs (AMD EPYC, Intel Xeon).", "r²SCAN single point in our DFT code (172 atoms): 1,180 s on 60 vCPUs (AMD EPYC).", "r²SCAN relaxation in our DFT code (181 atoms): 1,179 s on 60 vCPUs (Intel Xeon).", "r²SCAN single point in our DFT code, 2 runs (136 to 181 atoms): 181 to 227 s each on 60 vCPUs (AMD EPYC, Intel Xeon).", "r²SCAN single point in our DFT code (123 atoms): 401 s on 16 vCPUs (AMD EPYC)."]}